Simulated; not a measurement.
{"material": "Nb₃Te on diamond(110)", "family": "contacts to diamond", "design": {"semiconductor": "diamond", "face": "(110)", "contact": "Nb3Te", "termination": null}, "name": "Nb₃Te on diamond(110)", "semiconductor": "diamond", "semiconductor_face": "(110)", "contact": "Nb3Te", "contact_structure": "relaxed from COD 1523365", "contact_space_group": "Pm-3n", "spin": "none, so any magnetic order is left out", "terminating_element": null, "segregated_element": null, "method": "Periodic cells of alternating semiconductor and contact, each with two interfaces and its own orientation of the contact, which takes the strain. The learned potential PET-MAD chose each cell's endings and arrangement. Our DFT code then relaxed all but the semiconductor's middle in r²SCAN (PAW, 480 eV). A barrier joins r²SCAN's Fermi level to the bulk's HSE06 band edges through the electrostatic potential in that middle, with spin–orbit coupling in the valence edge. It and the interface energy are means of the cell's two interfaces. The interface energy is against the bulk semiconductor and the strained contact, whose strain energy is the learned potential's, at the chemical potentials given, and against the pure element for any added atoms. A relaxation has settled once its forces are under 0.12 eV/Å and the next step promises under 0.03 eV, or once they are under 0.35 eV/Å and two steps have gained under 0.03 eV.", "check_against_measurements": {"summary": "This method failed its comparison with measurements on such contacts. Against published hole barriers of 38 contacts on bare or terminated diamond, it was 0.62 eV off (root mean square), and 0.31 eV too high on average. The difference between two contacts or terminations was 0.66 eV off, which ties with the 0.67 eV of predicting none. Compounds and interface energies are unchecked. That comparison came before terminated faces were made to keep their order, and a rerun of most of those cases was no better. The calculated gap is 5.30 eV, against a measured 5.47 (as quoted by Baumann and Nemanich, Journal of Applied Physics 83, 2072, 1998). So these values are this method's, and aren't known to be a real contact's.", "properties": {}}, "notes": ["with one cell, the barrier is that of the arrangement found, and another search could give a different one", "every interface is clean and at 0 K; the search lets the outer 3 to 4 Å of each crystal mix, which for a reactive metal can take up most or all of the contact, as that may be only 11 Å thick", "the search is short and can miss the lowest arrangement, and the barriers have no image lowering or band bending", "the k-mesh is shifted to leave out the zone's centre, so states at a band's very edge aren't sampled; a negative barrier means that the Fermi level lies in the band, and its size is rough", "VASP supplied the band edges' small steps from the k-mesh to the true extrema, and the spin–orbit shift"], "electron_barrier_eV": 4.42, "hole_barrier_eV": 0.88, "hse06_band_gap_eV": 5.3, "interface_energy_J_per_m2": 3.11, "values_are": "means over the cells", "cells_without_a_result": 0, "barrier_standard_error_eV": 0.14, "barrier_standard_error_is": "from the 0.14 eV by which such a contact's cells usually scatter", "chemical_potentials_against_the_elements_eV": {"C": 0.0, "Nb": -0.15, "Te": -0.46}, "cells": [{"contact_face": "(110)", "contact_strains_percent": [-4.4, -4.4], "area_angstrom2": 35.9, "formula": "C112Nb20Te6", "electron_barrier_eV": 4.42, "hole_barrier_eV": 0.88, "interface_energy_J_per_m2": 3.11, "k_mesh": [6, 4, 1], "largest_force_eV_per_angstrom": 0.338, "relaxation_settled": true, "thickest_mixed_layer_angstrom": 0.0, "contact_atoms": 26, "contact_atoms_over_3.6_angstrom_from_the_semiconductors": 14, "structure_from_the_learned_potential": {"lattice_angstrom": [[5.035, 0.0, 0.0], [0.0, 7.121, 0.0], [-1.265, -1.782, 30.677]], "species": ["Nb", "Nb", "Te", "Te", "Nb", "Nb", "Nb", "Nb", "C", "C", "C", "C", "C", "C", "C", "C", "C", "C", "C", "C", "C", "C", "C", "C", "C", "C", "C", "C", "C", "C", "C", "C", "C", "C", "C", "C", "C", "C", "C", "C", "C", "C", "C", "C", "C", "C", "C", "C", "C", "C", "C", "C", "C", "C", "C", "C", "C", "C", "C", "C", "C", "C", "C", "C", "C", "C", "C", "C", "C", "C", "C", "C", "C", "C", "C", "C", "C", "C", "C", "C", "C", "C", "C", "C", "C", "C", "C", "C", "C", "C", "C", "C", "C", "C", "C", "C", "C", "C", "C", "C", "C", "C", "C", "C", "C", "C", "C", "C", "C", "C", "C", "C", "C", "C", "C", "C", "C", "C", "C", "C", "Nb", "Nb", "Nb", "Nb", "Te", "Te", "Nb", "Nb", "Nb", "Nb", "Nb", "Nb", "Te", "Te", "Nb", "Nb", "Nb", "Nb"], "cartesian_positions_angstrom": [[3.778, 0.158, -11.23], [1.26, 2.001, -11.174], [1.258, 6.228, -10.23], [3.777, 2.999, -10.171], [3.776, 5.592, -8.894], [1.259, 3.731, -8.738], [2.521, 1.017, -8.576], [0.002, 1.021, -8.578], [1.258, 5.351, -6.968], [5.028, 6.22, -6.964], [2.525, 6.218, -6.966], [2.484, 2.659, -6.931], [0.03, 2.66, -6.935], [3.776, 1.827, -6.892], [1.257, 1.782, -6.825], [3.777, 5.388, -6.822], [0.003, 3.574, -5.689], [1.257, 4.457, -5.689], [2.512, 3.575, -5.687], [3.775, 4.434, -5.677], [5.036, 0.013, -5.663], [2.519, 0.014, -5.668], [3.778, 0.896, -5.656], [1.259, 0.87, -5.627], [0.002, 2.673, -4.406], [2.52, 6.223, -4.414], [5.03, 6.226, -4.41], [1.255, 5.343, -4.41], [3.777, 5.334, -4.403], [3.778, 1.78, -4.399], [2.518, 2.671, -4.409], [1.26, 1.78, -4.391], [0.0, 0.0, -3.147], [3.777, 4.451, -3.147], [0.0, 3.561, -3.147], [3.777, 0.89, -3.147], [2.518, 0.0, -3.147], [1.259, 4.451, -3.147], [2.518, 3.561, -3.147], [1.259, 0.89, -3.147], [1.259, 1.78, -1.888], [0.0, 6.231, -1.888], [1.259, 5.341, -1.888], [0.0, 2.67, -1.888], [3.777, 1.78, -1.888], [2.518, 6.231, -1.888], [3.777, 5.341, -1.888], [2.518, 2.67, -1.888], [2.518, 3.561, -0.629], [1.259, 0.89, -0.629], [2.518, 0.0, -0.629], [1.259, 4.451, -0.629], [0.0, 3.561, -0.629], [3.777, 0.89, -0.629], [0.0, 0.0, -0.629], [3.777, 4.451, -0.629], [3.777, 5.341, 0.629], [2.518, 2.67, 0.629], [3.777, 1.78, 0.629], [2.518, 6.231, 0.629], [1.259, 5.341, 0.629], [0.0, 2.67, 0.629], [1.259, 1.78, 0.629], [0.0, 6.231, 0.629], [0.0, 0.0, 1.888], [3.777, 4.451, 1.888], [0.0, 3.561, 1.888], [3.777, 0.89, 1.888], [2.518, 0.0, 1.888], [1.259, 4.451, 1.888], [2.518, 3.561, 1.888], [1.259, 0.89, 1.888], [1.259, 1.78, 3.147], [0.0, 6.231, 3.147], [1.259, 5.341, 3.147], [0.0, 2.67, 3.147], [3.777, 1.78, 3.147], [2.518, 6.231, 3.147], [3.777, 5.341, 3.147], [2.518, 2.67, 3.147], [2.517, 3.554, 4.404], [3.772, 0.883, 4.402], [-0.0, 3.563, 4.402], [5.034, -0.004, 4.407], [3.773, 4.449, 4.406], [1.262, 4.448, 4.404], [1.258, 0.886, 4.405], [2.514, -0.008, 4.413], [2.522, 2.665, 5.658], [0.002, 2.675, 5.659], [5.034, 6.234, 5.671], [3.784, 1.777, 5.659], [3.78, 5.342, 5.667], [2.518, 6.225, 5.675], [1.257, 1.78, 5.664], [1.256, 5.344, 5.664], [2.52, 3.554, 6.909], [0.004, 3.571, 6.915], [5.033, 7.123, 6.924], [1.257, 0.886, 6.93], [3.772, 4.452, 6.926], [3.773, 0.888, 6.932], [2.515, 7.12, 6.939], [1.269, 4.456, 6.926], [2.518, 2.645, 8.144], [-0.001, 2.682, 8.168], [1.253, 1.794, 8.184], [3.781, 1.794, 8.187], [-0.003, 6.216, 8.195], [2.517, 6.233, 8.214], [3.77, 5.352, 8.209], [1.262, 5.354, 8.211], [2.517, 3.558, 9.338], [-0.001, 0.046, 9.342], [-0.0, 3.61, 9.406], [3.742, 4.439, 9.453], [1.293, 4.44, 9.453], [1.25, 0.877, 9.481], [3.782, 0.877, 9.481], [2.517, 0.009, 9.487], [1.259, 2.802, 11.092], [3.777, 2.802, 11.094], [2.515, 5.515, 11.256], [5.026, 0.258, 11.414], [-0.003, 4.783, 12.688], [2.512, 0.888, 12.75], [2.514, 3.782, 13.694], [-0.004, 1.937, 13.752], [3.775, 6.392, 14.732], [1.253, 6.393, 14.732], [2.515, 1.962, 15.585], [-0.004, 3.748, 15.601], [-0.003, 1.063, 16.595], [2.513, 4.624, 16.602], [2.514, 0.186, 17.595], [-0.005, 5.521, 17.612], [3.769, 2.832, 18.467], [1.256, 2.832, 18.468]]}, "structure_relaxed_in_r2scan": {"lattice_angstrom": [[5.035, 0.0, 0.0], [0.0, 7.121, 0.0], [-1.258, -1.78, 30.758]], "species": ["Nb", "Nb", "Te", "Te", "Nb", "Nb", "Nb", "Nb", "C", "C", "C", "C", "C", "C", "C", "C", "C", "C", "C", "C", "C", "C", "C", "C", "C", "C", "C", "C", "C", "C", "C", "C", "C", "C", "C", "C", "C", "C", "C", "C", "C", "C", "C", "C", "C", "C", "C", "C", "C", "C", "C", "C", "C", "C", "C", "C", "C", "C", "C", "C", "C", "C", "C", "C", "C", "C", "C", "C", "C", "C", "C", "C", "C", "C", "C", "C", "C", "C", "C", "C", "C", "C", "C", "C", "C", "C", "C", "C", "C", "C", "C", "C", "C", "C", "C", "C", "C", "C", "C", "C", "C", "C", "C", "C", "C", "C", "C", "C", "C", "C", "C", "C", "C", "C", "C", "C", "C", "C", "C", "C", "Nb", "Nb", "Nb", "Nb", "Te", "Te", "Nb", "Nb", "Nb", "Nb", "Nb", "Nb", "Te", "Te", "Nb", "Nb", "Nb", "Nb"], "cartesian_positions_angstrom": [[3.778, 0.186, -11.23], [1.26, 1.964, -11.209], [1.26, 6.233, -10.23], [3.778, 3.018, -10.2], [3.778, 5.627, -8.903], [1.26, 3.711, -8.78], [2.524, 1.035, -8.557], [-0.004, 1.035, -8.556], [1.261, 5.345, -6.96], [5.044, 6.219, -6.957], [2.513, 6.22, -6.956], [2.478, 2.653, -6.939], [0.043, 2.653, -6.938], [3.778, 1.83, -6.869], [1.261, 1.771, -6.802], [3.778, 5.381, -6.851], [0.005, 3.575, -5.685], [1.261, 4.452, -5.694], [2.516, 3.573, -5.685], [3.777, 4.438, -5.693], [5.037, 0.006, -5.672], [2.518, 0.006, -5.669], [3.777, 0.889, -5.659], [1.26, 0.867, -5.628], [0.001, 2.67, -4.411], [2.525, 6.22, -4.412], [5.032, 6.221, -4.414], [1.26, 5.338, -4.417], [3.779, 5.331, -4.404], [3.777, 1.781, -4.406], [2.518, 2.67, -4.41], [1.26, 1.779, -4.388], [0.0, 0.0, -3.147], [3.777, 4.451, -3.147], [0.0, 3.561, -3.147], [3.777, 0.89, -3.147], [2.518, 0.0, -3.147], [1.259, 4.451, -3.147], [2.518, 3.561, -3.147], [1.259, 0.89, -3.147], [1.259, 1.78, -1.888], [0.0, 6.231, -1.888], [1.259, 5.341, -1.888], [0.0, 2.67, -1.888], [3.777, 1.78, -1.888], [2.518, 6.231, -1.888], [3.777, 5.341, -1.888], [2.518, 2.67, -1.888], [2.518, 3.561, -0.629], [1.259, 0.89, -0.629], [2.518, 0.0, -0.629], [1.259, 4.451, -0.629], [0.0, 3.561, -0.629], [3.777, 0.89, -0.629], [0.0, 0.0, -0.629], [3.777, 4.451, -0.629], [3.777, 5.341, 0.629], [2.518, 2.67, 0.629], [3.777, 1.78, 0.629], [2.518, 6.231, 0.629], [1.259, 5.341, 0.629], [0.0, 2.67, 0.629], [1.259, 1.78, 0.629], [0.0, 6.231, 0.629], [0.0, 0.0, 1.888], [3.777, 4.451, 1.888], [0.0, 3.561, 1.888], [3.777, 0.89, 1.888], [2.518, 0.0, 1.888], [1.259, 4.451, 1.888], [2.518, 3.561, 1.888], [1.259, 0.89, 1.888], [1.259, 1.78, 3.147], [0.0, 6.231, 3.147], [1.259, 5.341, 3.147], [0.0, 2.67, 3.147], [3.777, 1.78, 3.147], [2.518, 6.231, 3.147], [3.777, 5.341, 3.147], [2.518, 2.67, 3.147], [2.518, 3.565, 4.397], [3.779, 0.89, 4.408], [-0.0, 3.563, 4.403], [5.038, 0.002, 4.405], [3.777, 4.453, 4.408], [1.258, 4.453, 4.409], [1.262, 0.89, 4.408], [2.52, 0.0, 4.407], [2.521, 2.674, 5.65], [0.006, 2.674, 5.66], [5.034, 6.23, 5.664], [3.783, 1.786, 5.662], [3.775, 5.345, 5.669], [2.52, 6.237, 5.672], [1.262, 1.782, 5.665], [1.261, 5.35, 5.667], [2.517, 3.56, 6.899], [0.0, 3.567, 6.916], [5.04, 7.118, 6.917], [1.259, 0.886, 6.931], [3.774, 4.453, 6.93], [3.785, 0.885, 6.926], [2.522, 7.124, 6.936], [1.26, 4.455, 6.926], [2.523, 2.647, 8.139], [0.004, 2.675, 8.17], [1.262, 1.791, 8.187], [3.782, 1.787, 8.184], [0.009, 6.219, 8.203], [2.526, 6.243, 8.214], [3.778, 5.361, 8.203], [1.274, 5.36, 8.201], [2.52, 3.551, 9.313], [0.004, 0.04, 9.363], [0.003, 3.611, 9.383], [3.737, 4.433, 9.451], [1.303, 4.434, 9.451], [1.268, 0.881, 9.471], [3.776, 0.881, 9.471], [2.522, 0.01, 9.48], [1.256, 2.817, 11.07], [3.784, 2.816, 11.07], [2.52, 5.491, 11.294], [5.038, 0.287, 11.416], [0.002, 4.799, 12.714], [2.52, 0.894, 12.744], [2.52, 3.745, 13.722], [0.002, 1.967, 13.743], [3.782, 6.418, 14.773], [1.258, 6.418, 14.773], [2.52, 1.974, 15.607], [0.002, 3.744, 15.6], [0.002, 1.076, 16.643], [2.52, 4.637, 16.628], [2.52, 0.183, 17.672], [0.002, 5.535, 17.665], [3.775, 2.857, 18.499], [1.264, 2.857, 18.498]]}}], "notes_on_the_results": {"notes": ["the chemical potentials given are in the middle of the range that the two crystals allow; the search could add or remove atoms at those, as if from a reservoir, and the interface energy includes what that gained; had the two crystals been their only source, with pure elements left over, the same cells would give about 3.2 J/m², or less if those elements reacted in turn"]}, "run_times": ["structure search with the learned potential PET-MAD, 3 runs (138 to 219 atoms): 764 to 1,740 s each on 16 vCPUs (AMD EPYC, Intel Xeon).", "r²SCAN relaxation in our DFT code (138 atoms): 257 s on 16 vCPUs (AMD EPYC).", "r²SCAN single point in our DFT code (138 atoms): 241 s on 16 vCPUs (AMD EPYC)."]}